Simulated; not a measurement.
{"formula": "Mg2Mo3O8", "space_group": "P6_3mc", "property": "a calculation that gave no result", "of": {"calculation": "a search for hops in a learned potential", "settings": {"ion": "O", "by": "interstitial"}}, "method": {"name": "a search for hops in a learned potential, for the crystal as relaxed in r²SCAN+U (U = 2.7 eV on Mo)", "program": "UPET 0.3.1, and the DFT code"}, "notes": ["The remaining notes are on the crystal's structure and ground state.", "In our tests on oxides, the gap in r²SCAN with a U missed measured ones by 0.5 eV on average, and was about as often too wide as too narrow.", "A U works against bonds between atoms of Mo or W, and favours moments in their place: in our tests with r²SCAN, it removed the pairs of MoO₂'s measured structure, and took the real La₂Mo₂O₇ from 9 to 67 meV per atom above the hull. This crystal has such bonds, so its energy above the hull is probably too high."], "structure": {"cell": {"a": 5.764, "c": 9.91}, "sites": [["Mg", "2b", "1/3", "2/3", 0], ["Mg", "2b", "1/3", "2/3", 0.4347], ["Mo", "6c", 0.1456, 0.8544, 0.6964], ["O", "2a", 0, 0, 0.0532], ["O", "2b", "1/3", "2/3", 0.8021], ["O", "6c", 0.1677, 0.8323, 0.3128], ["O", "6c", 0.4873, 0.5127, 0.5801]], "relaxed_in": "r²SCAN+U (U = 2.7 eV on Mo)", "starting_structure": "a measured one from the Crystallography Open Database"}, "ground_state": {"method": "r²SCAN+U", "program": "dft", "energy_above_hull_meV_per_atom": 68, "magnetic_order": "none"}, "notes_on_the_results": {"notes": ["No barrier is given for interstitial O, since the search in the learned potential failed to reach the saddle of a hop that may decide the barrier, and a second search, in PET-OMat, gave no sound path either. So DFT had no sound path to calculate. The search ran in the learned potential PET-MAD, in a supercell of 78 atoms that repeats every 9.9 Å, with the crystal's lattice held. The interstitial and its saddles were then relaxed again in a cell of 234 atoms (14.1 Å), whose energies are given. The potential has no notion of charge. The interstitial can rest in several forms. Form A is a pair of O atoms 2.23 Å apart that share one O1 site. Form B, which is 0.42 eV higher, is a pair of O atoms 2.19 Å apart that share one O3 site. Form C, which is 0.59 eV higher, is at (0.15, 0.57, 0.24), with 2 Mo at 1.99 Å and 1 Mg at 2.04 Å. Form D, which is 0.63 eV higher, is at (0.00, 0.00, 0.33), with 3 Mo at 2.00 Å and 4 O at 2.22 to 2.28 Å. Energies are counted from the interstitial's lowest form. The interstitial's lowest hops are one from form B to form B, in which 3 atoms move together, by 1.02, 0.77 and 0.77 Å, with its saddle at 0.50 eV; one from form A to form B, in which 4 atoms move together, by 2.87, 1.90, 1.22 and 0.77 Å, at 0.62 eV (1.32 in the smaller cell); one from form B to form C, in which 3 atoms move together, by 2.63, 2.47 and 1.48 Å, at 1.42 eV; one from form A to form A, of 1.96 Å along a, at 1.47 eV; one from form B to form B, in which 4 atoms move together, by 2.63, 1.98, 1.48 and 0.77 Å, at 1.50 eV. Of 80 candidate hops, 16 were followed to a saddle. As the potential relaxes them, without DFT, the hops that it followed to a saddle cross the crystal in the ab plane at 1.42 eV, which is at best an upper limit. That figure doesn't count as a value. Halfway along, and roughly relaxed by the potential in the smaller cell, one hop whose saddle wasn't reached lies at 0.81 eV. The search broke down there, so that is no result. The search was then repeated with PET-OMat as the potential. As the potential relaxes them, without DFT, the hops that it followed to a saddle cross the crystal in the ab plane at 1.22 eV, which is at best an upper limit. That figure doesn't count as a value. Halfway along, and roughly relaxed by the potential in the smaller cell, 2 hops whose saddles weren't reached lie at 0.03 eV and 0.46 eV. The search broke down there, so that is no result. One of their bands had its highest image at 26.38 eV when given up, which is no result either. Every barrier, place, length and energy here, but the perfect crystal's, comes from structures that the learned potential relaxed and DFT didn't. Fixed settings of the search for hops, unless a run says otherwise: BFGS relaxes the defect's forms to 0.015 eV/Å or for 150 steps, whichever comes first. A band starts with 5 to 9 images between its ends, and has springs of 1 eV/Å² and the improved tangent. FIRE moves it to 0.3 eV/Å or for 25 steps, and then, with its top image climbing and looser limits for the others, to 0.04 eV/Å or for 80 steps. A band that passes a resting place is split there. A top image that hasn't settled is then moved on its own, by BFGS. A hop is given up if its ends relax to other places, if over 0.12 eV/Å is left on its top image, or if an atom jumps over 2.2 Å between images. In a larger cell BFGS relaxes each form and saddle to 0.01 eV/Å or for 110 steps, with a saddle kept from moving along its band. Any band still running 120 minutes into the search is stopped, and so is any relaxation at 180 minutes. Within one search, any second potential only recalculates the energies, with no atom moved, and its figures aren't given here.", "In hindsight, the atoms don't move in step in the hops whose moves are 2.63, 2.47 and 1.48 Å; and 2.63, 1.98, 1.48 and 0.77 Å, though they're said to move together. At the top of each path, at least one of them has under a third of the fastest one's pace, for the length of its move."]}, "run_times": {"this_calculation": ["The learned potential PET-MAD, relaxations and nudged elastic bands for an interstitial's hops (79 atoms, at least 16 paths, minima and saddles relaxed again with 235 atoms): 2.0 h on 16 vCPUs (Intel Xeon).", "The learned potential PET-OMat, relaxations and nudged elastic bands for an interstitial's hops (79 atoms, at least 13 paths, minima and saddles relaxed again with 235 atoms): 2.0 h on 16 vCPUs (Intel Xeon).", "Together these used 65 vCPU-hours."]}}